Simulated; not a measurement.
{"formula": "MnFeAl2", "space_group": "Pmmm", "property": "altermagnetism and spin splitting", "method": {"name": "r²SCAN", "program": "dft", "known_error": "Its classing of a given order agreed with a second analysis for all 137 antiferromagnets in our tests, so it is as sure as the calculated order and structure."}, "notes": ["In the calculated order, spins are opposed in all of the Fe–Fe pairs at 2.79 Å and in all of the Mn–Mn pairs at 2.79 Å. The real crystal's pattern can be another.", "The remaining notes are on the crystal's structure and ground state.", "r²SCAN puts the magnetic metals Cr, Fe and Co too low in energy beside many of their compounds, so one that has been made can seem unstable, most of all where that element is among its competing phases.", "r²SCAN can give a metal moments that are too large, or that the real one lacks, and can choose the wrong order."], "caution": "The crystal's structure or ground state is in some doubt; see the notes after the results.", "structure": {"cell": {"a": 2.785, "b": 3.403, "c": 5.592}, "sites": [["Mn", "1a", 0, 0, 0], ["Fe", "1c", 0, 0, 0.5], ["Al", "2t", 0.5, 0.5, 0.2605]], "relaxed_in": "r²SCAN", "starting_structure": "a calculated one from the Alexandria database"}, "values": {"is_altermagnet": false, "largest_spin_moment_within_a_sphere_μB": 3.29}, "ground_state": {"method": "r²SCAN", "program": "dft", "energy_above_hull_meV_per_atom": 29, "magnetic_order": "antiferromagnetic"}, "notes_on_the_results": {"notes": ["It isn't an altermagnet, since a translation takes one spin's atoms to the other's, which makes the two spins' bands the same at every k-point. None of the orders that were searched is one.", "The remaining notes are on the crystal's structure and ground state.", "The crystal's relaxation began in space group P4/mmm with 4 atoms in the primitive cell, and didn't keep that symmetry.", "The crystal lies 29 meV per atom above another structure of this formula, one from our own calculations in space group I4/mmm.", "Against the structure on which the magnetic orders were first compared, the lowest one's relaxation strains the crystal by up to 11.0%."]}}